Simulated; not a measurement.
{"formula": "In5Sb", "space_group": "P-62m", "property": "relaxed structure and formation energy", "method": {"name": "r²SCAN", "program": "dft", "known_error": "On alloys and other crystals with few anions or none in our tests, it missed measured formation enthalpies by 0.05 eV per atom and volumes by 1.5% on average. Its competing phases and elements may have used any of our builds. Put on one zero, their energies agreed within 0.13 meV per atom in nine of ten, but about one magnetic run in fifty ended in another state."}, "notes": ["A learned potential took the relaxation's first steps, and DFT finished it. No distortion of lower symmetry was looked for, except any that an order of spins or orbitals brings, so the crystal may be unstable against one.", "The values with spin–orbit coupling rest on a further run, with no atom moved. All the others leave it out.", "The hull is built from a list of measured and predicted phases of these elements, in the same method. Most of those were relaxed by a learned potential and then loosely by DFT, which in a few left the potential's cell as it was.", "The states at the Fermi level are averaged over about 0.1 eV.", "A label such as In1 counts that element's sites, in the structure's order.", "Our list of phases has no other structure of this formula, so none was compared."], "structure": {"cell": {"a": 5.76, "c": 5.611}, "sites": [["In", "2c", "1/3", "2/3", 0], ["In", "3g", 0.3324, 0, 0.5], ["Sb", "1a", 0, 0, 0]], "relaxed_in": "r²SCAN", "before_relaxation": {"source": "a calculated one from the Alexandria database", "space_group": "P-62m", "cell": {"a": 5.9, "c": 5.462}, "sites": [["In", "2c", "1/3", "2/3", 0], ["In", "3g", 0.3301, 0, 0.5], ["Sb", "1a", 0, 0, 0]]}}, "values": {"formation_energy_eV_per_atom": 0.058, "energy_above_hull_meV_per_atom": 141, "cohesive_energy_eV_per_atom": 2.37, "band_gap_eV": 0.0, "states_at_fermi_level_per_eV_per_atom": 0.53, "unenhanced_sommerfeld_coefficient_mJ_per_K2_per_mol_of_atoms": 1.24, "density_g_per_cm3": 7.17, "volume_Å3_per_atom": 26.86, "magnetic_order": "none", "formation_energy_with_spin_orbit_eV_per_atom": 0.057, "band_gap_with_spin_orbit_eV": 0.0, "states_at_fermi_level_with_spin_orbit_per_eV_per_atom": 0.53, "dimensions_of_bonding": 3, "is_polar": false, "nearest_neighbours_Å": {"In–In": 3.32, "In–Sb": 3.33}, "neighbours": {"In1": "9 In (3 at 3.33 and 6 at 3.40 Å) and 3 Sb at 3.33 Å [anticuboctahedron]", "In2": "10 In (2 at 3.32, 4 at 3.33 and 4 at 3.40 Å) and 2 Sb at 3.40 Å [anticuboctahedron]", "Sb": "12 In (6 at 3.33 and 6 at 3.40 Å) [anticuboctahedron]"}, "lowest_mixture_of_other_formulas": [{"formula": "In", "share_of_atoms": 0.667}, {"formula": "InSb", "space_group": "F-43m", "share_of_atoms": 0.333, "formation_energy_eV_per_atom": -0.249, "structure_is_from": "the Materials Project"}], "energy_above_that_mixture_meV_per_atom": 141}, "notes_on_the_results": {"notes": ["The formation energy is relative to tetragonal In and rhombohedral Sb.", "No lower state came from starting with parallel or opposed spins."]}, "run_times": {"relaxation_and_ground_state": ["The learned potential PET-MAD, first guess at the structure, which DFT may not use (6 atoms): 8 s on 4 vCPUs (AMD EPYC).", "r²SCAN single point, 7 runs: from 7 s (6 atoms, 6×6×6 k-mesh, light settings) to 24 s (12 atoms, 108 k-points, spin-polarised, light settings) on 4 vCPUs (AMD EPYC), summing to 97 s.", "r²SCAN relaxation (6 atoms, 7×7×7 k-mesh, 8 steps): 19 s on 4 vCPUs (AMD EPYC).", "r²SCAN relaxation (6 atoms, 9×9×9 k-mesh, 6 steps): 10 s on 16 vCPUs (AMD EPYC).", "r²SCAN single point with band energies (6 atoms, 7×7×7 k-mesh, bands at 133 k-points): 16 s on 4 vCPUs (AMD EPYC).", "r²SCAN single point with density of states (6 atoms, 5×5×5 k-mesh, 10×10×10 k-mesh for the density of states): 13 s on 4 vCPUs (AMD EPYC).", "r²SCAN+SOC single point with density of states (6 atoms, 5×5×5 k-mesh, 10×10×10 k-mesh for the density of states): 14 s on 16 vCPUs (AMD EPYC).", "Together these used 17 vCPU-minutes."]}}